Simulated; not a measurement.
{"property": "binding energies and charge levels of a defect pair", "host": "β-Ga₂O₃", "formula": "Ga2O3", "space_group": "C2/m", "defect": "Al on a site of Ga next to an interstitial Ga", "symbol": "Al_Ga–Ga_i", "method": "The defects' values and the gaps are calculated by DFT, and not measured. The main ones are the hybrid HSE06's, with PBE0's and r²SCAN's beside them where those were obtained. The program is the DFT code, a plane-wave PAW code, at 420 eV, with one mean-value k-point in each supercell. In every functional the cell is held at r²SCAN's lattice, and the host's sites and the distances between them are r²SCAN's. At each charge r²SCAN relaxed many starts in the small cell (sites, bonds made or broken, spins and random moves), and the best of those in the main cell. HSE06 then relaxed the best few at the charges that might be stable, with further starts where a carrier might settle on one atom. PBE0, whose gap is wider, relaxed HSE06's lowest states again. Charged cells have Kumagai and Oba's correction (Phys. Rev. B 89, 195205), by our own code, with the static permittivity. Band edges are the perfect crystal's in the same functional, a hybrid's from a coarse mesh plus r²SCAN's change to a fine one, and they aren't shifted to the measured gap. As a check of the size, r²SCAN's lowest structures were relaxed again in the large cell. There is no spin–orbit coupling, dispersion term or vibrational energy. Each run's spin is collinear and fixed. Open shells with no net spin were tried only on dangling bonds in a covalent crystal, or where some moments had turned over by themselves. Holes on separate anions were mostly tried only with parallel spins, so their net spin is undecided.", "known_error": "Against 60 measured levels of pairs, most of them in Si and none a deep one in an oxide, this method's HSE06 missed by 0.09 eV on average and by at most 0.42, so close levels or spins may be in the wrong order, and 14 of the 60 came out metastable or at or beyond a band's edge. Against 18 measured binding energies HSE06 missed by 0.21 eV on average and by at most 0.74, nearly always binding too strongly. Other functionals' values weren't checked against measurements. Levels in wide-gap oxides and nitrides are probably less sure, since they move with the share of exact exchange. The large cell moved about 95% of r²SCAN's levels and bindings by 0.09 eV or less, though it tends to move a layered host's further. Searching 61 defects again, with three times the random moves, found a lower state in HSE06 for 5 of them, by 0.2 to 0.5 eV, and at 7 of 183 stable charges.", "definitions": "The two parts are nearest neighbours of their kinds of site, and an interstitial lies beside its partner or on an atom beside it. A binding energy is the separate parts' energy less the pair's, so it's positive where they attract. At a fixed charge the parts share it in the cheapest way that their counted states allow, which may leave a hole (h⁺) or an electron (e⁻) to the crystal. At a given Fermi level each has its own stable charge, and electrons come and go at that level. A neutral defect is the lowest of its neutral state and its charged ones with their carriers given to the crystal, at the band's edge or self-trapped. Each charge has the lowest sites, shape and spin that were found for it, so a level may join states on unlike sites. Levels are thermodynamic. Stable charges, structures and unlabelled values are HSE06's. A level at or just beyond an edge is of a localised state, and may lie inside the real gap, above all where HSE06's is too narrow. Another functional's values are for the same charges, from its own valence band, and may lie outside its own gap. They're left out where no such state was obtained in it, or its lowest isn't counted. A state isn't counted if a carrier has over 30% of its weight spread on the far half of the atoms, so shallow, hydrogen-like levels are missing, and such a donor or acceptor shows as charged across the gap. Nor is one in which the host breaks down at an extreme charge, by joining its anions with more holes than the parts bring or by further atoms leaving their sites, though most that have a milder charge's shape do count, as do most pairs with v_O at +2. Such states weren't searched in full. A state's energy is its cell's less the perfect cell's, with its electrons exchanged at the valence band's top and no reservoir for its atoms. Its nearest atoms are in Å from its middle. An atom's moment is the spin in its share of the cell, which can be a neighbour's dangling bond's. A small v is a vacancy.", "band_gap_eV": {"HSE06": 4.18, "PBE0": 4.9, "r2SCAN": 3.03}, "binding_energies": {"at_fixed_charge": [{"reaction": "Al_Ga(0) + Ga_i(+3) → Al_Ga–Ga_i(+3)", "binding_eV": {"HSE06": 0.11, "PBE0": 0.1, "r2SCAN": 0.1, "r2SCAN_in_the_large_cell": 0.01}}, {"reaction": "Al_Ga(0) + Ga_i(+1) → Al_Ga–Ga_i(+1)", "binding_eV": {"HSE06": -0.02, "PBE0": -0.03, "r2SCAN": -0.03, "r2SCAN_in_the_large_cell": -0.05}}], "by_fermi_level_in_HSE06": [{"fermi_level": "the host's own trapped hole's", "reaction": "Al_Ga(0) + Ga_i(+3) → Al_Ga–Ga_i(+3)", "binding_eV": {"HSE06": 0.11}}, {"fermi_level": "mid-gap", "reaction": "Al_Ga(0) + Ga_i(+3) → Al_Ga–Ga_i(+3)", "binding_eV": {"HSE06": 0.11}}, {"fermi_level": "the conduction band's bottom", "reaction": "Al_Ga(0) + Ga_i(+1) → Al_Ga–Ga_i(+1)", "binding_eV": {"HSE06": -0.02}}], "between_neutral_defects_in_HSE06": {"binding_eV": {"HSE06": -0.02}, "with_their_carriers_in_the_crystal": ["Al_Ga–Ga_i(+1)", "Ga_i(+1)"]}}, "stable_charges_in_HSE06": [3, 1], "charge_transition_levels": [{"transition": "(+3/+1)", "above_valence_band_eV": {"HSE06": 3.63, "PBE0": 4.02, "r2SCAN": 2.71, "r2SCAN_in_the_large_cell": 2.68}, "below_conduction_band_in_HSE06_eV": 0.55}], "levels_of_metastable_charges_between": [{"transition": "(+3/+2)", "above_valence_band_eV": {"HSE06": 3.77, "r2SCAN": 2.79}, "below_conduction_band_in_HSE06_eV": 0.42}, {"transition": "(+2/+1)", "above_valence_band_eV": {"HSE06": 3.49, "r2SCAN": 2.63}, "below_conduction_band_in_HSE06_eV": 0.69}], "parts_alone": {"Al_Ga": {"stable_charges_in_HSE06": [0], "charge_transition_levels": []}, "Ga_i": {"stable_charges_in_HSE06": [3, 1], "charge_transition_levels": [{"transition": "(+3/+1)", "above_valence_band_eV": {"HSE06": 3.57, "PBE0": 3.96, "r2SCAN": 2.64, "r2SCAN_in_the_large_cell": 2.65}, "below_conduction_band_in_HSE06_eV": 0.62}], "levels_of_metastable_charges_between": [{"transition": "(+3/+2)", "above_valence_band_eV": {"HSE06": 3.62, "PBE0": 4.02, "r2SCAN": 2.65, "r2SCAN_in_the_large_cell": 2.66}, "below_conduction_band_in_HSE06_eV": 0.56}, {"transition": "(+2/+1)", "above_valence_band_eV": {"HSE06": 3.51, "PBE0": 3.9, "r2SCAN": 2.63, "r2SCAN_in_the_large_cell": 2.64}, "below_conduction_band_in_HSE06_eV": 0.67}]}}, "states": [{"method": "HSE06", "charge": 3, "stable_for_fermi_levels_eV": [0.0, 3.63], "net_spin_μB": 0, "structure": "One Ga lies between the sites, with 4 O at 1.74 to 1.91 Å and 1 Ga at 2.61 Å. One Al lies between the sites, with 6 O at 1.78 to 2.16 Å and 1 Ga at 2.49 Å. A 4-fold site of Ga is empty, 1.58 Å from the Ga and 1.50 Å from the Al. Those two atoms are 2.87 Å apart. Of the host's other atoms, these have drawn apart: O–Ga from 2.01 to 2.64 Å.", "energy_eV": {"HSE06": -547.089}, "of_which_Kumagai_Oba_correction_eV": 1.538, "nearest_atoms": ["Ga -1.24 0.01 -0.78", "Al 0.98 0.00 1.04", "O -0.85 0.00 1.03", "O -0.16 0.00 -2.15", "O 1.31 1.45 0.05", "O 1.30 -1.44 0.05", "O -2.59 1.35 -0.83", "O -2.59 -1.34 -0.81", "O 2.80 0.00 1.71", "O 0.75 1.35 2.68", "O 0.76 -1.38 2.68", "Ga 1.90 -0.01 3.35", "Ga -3.45 -0.02 0.59"], "next_state_found": {"method": "HSE06", "higher_by_eV": {"HSE06": 0.02}, "net_spin_μB": 0, "structure": "One Ga lies between the sites, with 4 O at 1.75 to 1.90 Å and 1 Ga at 2.60 Å. One Al lies on a 6-fold site of Ga, with 6 O at 1.87 to 2.01 Å. One Ga lies between the sites, with 6 O at 1.82 to 2.27 Å and 1 Ga at 2.54 Å. A 4-fold site of Ga is empty, 1.63 Å from the Ga, 3.37 Å from the Al and 1.41 Å from the Ga."}}, {"method": "HSE06", "charge": 2, "stable_for_fermi_levels_eV": null, "net_spin_μB": 1, "structure": "One Ga lies between the sites, with 4 O at 1.86 to 2.00 Å and 1 Ga at 2.49 Å. One Al lies on a 4-fold site of Ga, with 4 O at 1.73 to 1.78 Å. One Ga lies between the sites, with 4 O at 1.82 to 2.13 Å and 1 Ga at 2.49 Å. A 6-fold site of Ga is empty, 1.42 Å from the Ga, 3.47 Å from the Al and 1.06 Å from the Ga. Its largest moments, in μB, are 0.28 on Ga and 0.18 on Ga.", "energy_eV": {"HSE06": -543.322}, "of_which_Kumagai_Oba_correction_eV": 0.749}, {"method": "HSE06", "charge": 1, "stable_for_fermi_levels_eV": [3.63, 4.18], "net_spin_μB": 0, "structure": "One Ga lies between the sites, with 4 O at 1.95 to 2.05 Å, 1 Ga at 2.26 Å and 1 Al at 2.60 Å. One Al lies 0.38 Å from a 4-fold site of Ga, with 4 O at 1.72 to 1.82 Å and 1 Ga at 2.60 Å. Those two atoms are 2.60 Å apart. Of the host's other atoms, these have drawn apart: Ga–O from 1.94 to 2.98 Å, Ga–O from 2.01 to 2.93 Å and Ga–O from 1.94 to 2.98 Å.", "energy_eV": {"HSE06": -539.828}, "of_which_Kumagai_Oba_correction_eV": 0.23, "nearest_atoms": ["Ga -1.28 -0.01 -0.20", "Al 1.28 0.01 0.20", "O 2.00 -1.55 0.38", "O 2.01 1.56 0.39", "O -0.07 0.00 1.36", "O 0.39 0.00 -1.39", "O -1.72 -1.84 -0.71", "O -1.73 1.83 -0.71", "Ga -3.00 -0.01 1.27"], "next_state_found": {"method": "HSE06", "higher_by_eV": {"HSE06": 0.02}, "net_spin_μB": 0, "structure": "One Ga lies between the sites, with 4 O at 1.95 to 2.04 Å and 1 Ga at 2.26 Å. One Al lies on a 6-fold site of Ga, with 6 O at 1.88 to 2.05 Å. Those two atoms are 3.45 Å apart. Of the host's other atoms, these have drawn apart: Ga–O from 1.94 to 2.99 Å, Ga–O from 2.01 to 2.87 Å and Ga–O from 1.94 to 2.98 Å."}}, {"method": "HSE06", "charge": 0, "stable_for_fermi_levels_eV": null, "net_spin_μB": 1, "structure": "One Al lies on a 6-fold site of Ga, with 6 O at 1.78 to 2.05 Å. One Ga lies between the sites, with 3 O at 1.85 to 2.18 Å and 1 Ga at 2.27 Å. Those two atoms are 3.02 Å apart. Of the host's other atoms, these have drawn apart: Ga–O from 1.83 to 2.64 Å. Its largest moments, in μB, are 0.29 on Ga.", "energy_eV": {"HSE06": -534.826}, "of_which_Kumagai_Oba_correction_eV": 0}, {"method": "HSE06", "charge": -1, "stable_for_fermi_levels_eV": null, "net_spin_μB": 0, "structure": "One Al lies on a 6-fold site of Ga, with 6 O at 1.79 to 2.04 Å. One Ga lies between the sites, with 3 O at 1.88 to 2.30 Å and 3 Ga at 2.26 to 2.48 Å. Those two atoms are 2.96 Å apart. Of the host's other atoms, these have drawn apart: Ga–O from 1.83 to 2.58 Å.", "energy_eV": {"HSE06": -530.676}, "of_which_Kumagai_Oba_correction_eV": 0.055}], "search": {"charges_tried": [-1, 0, 1, 2, 3], "r2SCAN_relaxations_in_the_small_cell": 340, "r2SCAN_relaxations_in_the_main_cell": 40, "HSE06_relaxations": 19}, "host_crystal": {"lattice": "relaxed in r²SCAN", "primitive_cell_Å": ["0.0000 3.0389 0.0000", "-1.3883 0.0000 5.6397", "6.1273 -1.5195 0.0024"], "atoms_Å": ["Ga 0.7000 0.0000 1.6630", "Ga 4.0390 1.5195 3.9792", "Ga 3.9246 0.0000 1.0480", "Ga 0.8144 1.5195 4.5941", "O 1.1667 0.0000 3.4363", "O 3.5723 1.5195 2.2059", "O 2.0360 0.0000 0.3591", "O 2.7030 1.5195 5.2830", "O 5.0319 0.0000 4.2674", "O -0.2929 1.5195 1.3748"], "static_permittivity_in_r2SCAN_xx_yy_zz": [10.2, 10.4, 12.2], "supercells": {"small": {"atoms": 80, "nearest_image_Å": 9.5}, "main": {"atoms": 170, "nearest_image_Å": 12.6, "matrix": [[-2, -2, -1], [-4, 1, 0], [1, -1, -2]], "k_point": [0.23, -0.188, -0.083]}, "large": {"atoms": 340, "nearest_image_Å": 16.3}}}, "notes_on_the_results": {"notes_with_values_in_HSE06_unless_they_name_another_method": ["In HSE06 the host traps a hole by itself, 0.24 eV from the band's edge, so a further one that a defect holds no more than 0.05 eV deeper isn't counted."]}, "run_times": ["search of many r²SCAN relaxations, four at a time, in the small cell, 9 runs (80 to 81 atoms): 776 to 1,865 s each on 16 vCPUs (AMD EPYC).", "r²SCAN relaxation, in the main cell, 41 runs: 52 to 361 s each on 8 vCPUs (AMD EPYC, Intel Xeon).", "HSE06 band edges, in the primitive cell (10 atoms): 16 s on 32 vCPUs (AMD EPYC).", "r²SCAN band edges, in the primitive cell, 2 runs (10 atoms): 4 to 44 s each on 32 vCPUs (AMD EPYC).", "HSE06 relaxation, in the main cell, 20 runs: 7 to 28 s each on one H100.", "r²SCAN relaxation, in the large cell: 58 s on 32 vCPUs (AMD EPYC).", "r²SCAN relaxation, in the large cell, 2 runs: 7 s each on one H100.", "PBE0 relaxation, in the main cell, 3 runs: 6 to 7 s each on one H100.", "PBE0 band edges, in the primitive cell (10 atoms): 13 s on 32 vCPUs (AMD EPYC)."]}